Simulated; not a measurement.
{"formula": "Sc6Rh2Au", "space_group": "Immm", "property": "optical response and colour of a metal", "method": {"name": "r²SCAN", "program": "dft", "known_error": "In our tests on 21 metals, its reflectance near 633 nm missed the measured one by 4 percentage points in the median, but by 19 to 28 in copper, TiN and AuAl₂, and in an earlier test by 38 in VN."}, "notes": ["The spectrum is that of independent particles, without local fields or spin–orbit coupling. The free electrons' damping isn't calculated, but taken as 0.1 eV. The transitions between bands are smeared by 0.1 eV, and their lifetimes, which would smooth peaks and dips, are left out.", "A reflectance is a flat surface's at normal incidence, and the colour is that of its mirror reflection in daylight. They and ε are means over polarisations. The film is free-standing and has that mean ε, and the sunlight is AM1.5G. The sphere is far smaller than the wavelength, and a value for a range is a mean over photon energy.", "The lowest plasmon is taken as the first energy at which ε₁ rises through zero with an ε₂ under 2, or under 5 if that zero is sharp. The strongest peak of energy loss can lie far higher. Over 8 eV ε₁ often grazes zero, so the plasmon can be many eV wide, and another zero could have counted. Its energy hasn't been tested against measurement."], "values": {"unscreened_plasma_energy_of_free_electrons_eV": 1.54, "least_unscreened_plasma_energy_over_polarisations_eV": 1.24, "polarisation_of_plasmon_and_onset": "along b", "lowest_plasmon_eV": 11.7, "interband_onset_eV": null, "reflectance_percent": {"450 nm": 48, "550 nm": 54, "633 nm": 56, "650 nm": 56}, "permittivity_at_633_nm": {"ε1": -2.6, "ε2": 19}, "interband_ε2": {"0.5 eV": 56, "0.75 eV": 54, "1 eV": 38, "1.25 eV": 34, "1.5 eV": 27, "2 eV": 19, "3 eV": 11, "5 eV": 7.6}, "plasmonic_quality_−ε1/ε2_at_633_nm": 0.13, "colour_CIELAB": {"L*": 78, "a*": 0, "b*": 6, "C*": 6}, "sunlight_absorbed_by_an_opaque_piece_percent": 43, "daylight_through_a_10_nm_film_percent": 27, "width_of_hyperbolic_range_eV": 0.0, "absorption_of_a_small_sphere_in_water_um2_per_um3": {"400 to 700 nm": 18, "700 to 1350 nm": 4.9}, "mean_interband_ε2_from_800_to_2500_nm": 41}, "structure": {"cell": {"a": 8.727, "b": 8.784, "c": 9.547}, "sites": [["Sc", "8l", 0, 0.2014, 0.1686], ["Sc", "8m", 0.3041, 0, 0.2434], ["Sc", "8n", 0.3185, 0.2813, 0], ["Rh", "4e", 0.1648, 0, 0], ["Rh", "4i", 0, 0, 0.3628], ["Au", "2b", 0, 0.5, 0.5], ["Au", "2d", 0.5, 0, 0.5]], "relaxed_in": "r²SCAN", "starting_structure": "a calculated one from the Alexandria database"}, "ground_state": {"method": "r²SCAN", "program": "dft", "energy_above_hull_meV_per_atom": 51, "magnetic_order": "none"}, "notes_on_the_results": {"notes": ["The free electrons' plasma energy is 1.54 eV (1.2 along a, 1.7 along b and 1.7 along c). The plasmon is given for light polarised along b, where the crystal conducts best. That polarisation's ε₁ first rises through zero at 0.63 eV, but with an ε₂ of 43 that is too damped to count as a plasmon. The lowest zero that is sharp, or has little loss, is the plasmon at 11.70 eV.", "For light polarised along b, the ε₂ of the transitions between bands is already over 1 at 0.3 eV, the lowest energy that is looked at, so no onset is given. A clear window, in which it stays under 1 just above the plasmon, is looked for only where the plasmon lies under 5 eV.", "At 633 nm, by axis, ε is 1.7 + 17i along a, −1.4 + 20i along b and −8.1 + 21i along c. Depending on the polarisation, it reflects 50% along a, 55% along b and 63% along c, a contrast of 13 points.", "The absorption of a small sphere of it in water has no strong, clear peak between 0.5 and 5 eV, but rises to 66 μm² per μm³ by 5 eV. The sphere's plasmon needs ε₁ near −3.5 and a small ε₂.", "From 1.18 eV to 2.58 eV, ε₁ is negative for one polarisation and positive for another, and that is the widest of several such stretches. But to count as hyperbolic it has to be larger in size than ε₂ in both, and no such range is 0.05 eV wide. Within that stretch it comes nearest at 2.08 eV, where ε is 2.6 + 17i along a, −2.8 + 18i along b and −7.0 + 18i along c."]}, "run_times": {"this_property": ["r²SCAN single point with independent-particle optics (18 atoms, 192 k-points, 48-point k-mesh for the optics, 305 bands, k·p interpolation between the k-points): 28 s on 16 vCPUs (AMD EPYC)."]}}